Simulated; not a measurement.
{"fragment": "SiH3Cl", "formula": "SiH3Cl", "face": "δ-Ni₂Si(100)", "about": "Part of a network of reactions for the thermal atomic layer deposition of Ni2Si on itself. The slab was cut from the crystal at rev-vdW-DF2's lattice (a = 5.016, b = 3.715, c = 7.040 Å), and is 6.9 Å thick, with its lowest 44% of atoms held and Ni outermost. In rev-vdW-DF2 it had the lowest surface energy, by only 1 to 3%, of 57 endings of 9 low-index faces that aren't polar, each in its smallest cell, at chemical potentials midway between those of the film's equilibria with its two neighbouring solids. In rev-vdW-DF2's tests of this slab with Cl, CO and an adatom, a finer k-mesh than the energies' moved an energy of adsorption by up to 0.007 eV (0.5%), a wider cell (where the site was the same) by 0.009 eV (0.7%), and more held layers by 0.07 eV (5.0%), where the percentages are of those energies' mean size. The film is taken to be this form of the crystal, though it may grow in another, or be amorphous.", "method": "Plane-wave PAW DFT. rev-vdW-DF2 made the structures and vibrations, from starts that learned potentials proposed, and r²SCAN+rVV10, optB88-vdW and RPBE are single points on those structures. optB88-vdW is close kin to rev-vdW-DF2, so their agreement shows little, and RPBE has no dispersion, so it binds large fragments too weakly. A star marks what is adsorbed. Each fragment is alone in its cell on a clean face, where a film that grows is crowded and rough. Energies are electronic, with no zero-point energy unless they say so. The slab is Ni48Si24, with its lowest 32 atoms held, in a cell of 1.05 nm² by 22.5 Å, with a dipole correction. Its k-mesh is 2×2 shifted for structures and 3×3 for energies, which are extrapolated from a Gaussian smearing of 0.2 eV. Each energy had a search for lower electronic states. rev-vdW-DF2's also tested for a magnet, and the other methods have spin only where it found one. Free molecules and solids were relaxed in rev-vdW-DF2 too, in cells and meshes of their own, and each method has one cutoff for them and the slab. Atoms count as bonded within 1.22 times the sum of their covalent radii plus 0.1 Å, and hollows of different stacking aren't told apart. Wavenumbers are with the slab held still, so by the reduced mass the stretch of a bond to one of its atoms is too low, by up to about half where that atom is much the lighter.", "search": "The learned potential PET-MAD relaxed 40 starts, which were made by bringing the free molecule down onto the face, and as that could put its centre on the slab, 24 more that were docked. It then tried 16 changes to the lowest. Another learned potential relaxed 96 more starts. DFT relaxed 5 of the proposed structures.", "known_errors": ["Against 9 binding energies of H, O and small molecules on Ru, Rh and Ir, derived from measurements, the mean absolute error was 0.33 eV (29% of the mean size) in rev-vdW-DF2, 0.49 (43%) in r²SCAN+rVV10, 0.33 (29%) in optB88-vdW and 0.29 (25%) in RPBE. In rev-vdW-DF2, all of them were too strong. RPBE's error is mostly that of NH₃ and two alkanes, which it binds too weakly or not at all. In rev-vdW-DF2, 7 differences between them of over 0.2 eV (0.61 on average) were 25% off, and 100% had the right sign. So rev-vdW-DF2 missed our pass mark (0.2 eV and 25%, with differences under 50% off and 85% right in sign). Trends between faces are barely tested. No measured case had a halogen, a precursor or a large ligand, or was on Mo or a compound.", "A random 75 early fragments were searched again, about three times as hard and from another seed. In rev-vdW-DF2 that found a state over 0.1 eV lower (3% of a mean formation energy) in 6 of them, by at most 0.8 eV. The larger ones among them had had about 50 to 65 starts on PET-MAD, where later ones have 112."], "first_starts_that_became_something_else_on_PET-MAD": {"SiH2Cl* + H*": 8}, "adsorption_energy_eV": {"reaction": "SiH3Cl(g) → SiH3Cl*", "rev-vdW-DF2": -1.84, "r²SCAN+rVV10": -2.12, "optB88-vdW": -1.7, "RPBE": -1.07, "range": "1.05 eV, 62% of their mean size (0.42 eV without RPBE)", "signs": "agree"}, "formation_energy_eV": {"reaction": "SiH4(g) + HCl(g) → SiH3Cl* + H2(g)", "rev-vdW-DF2": -2.6, "r²SCAN+rVV10": -2.91, "optB88-vdW": -2.49, "RPBE": -1.75, "range": "1.16 eV, 48% of their mean size (0.42 eV without RPBE)", "signs": "agree"}, "desorption": {"about": "Whole, by detailed balance with an ideal gas, assuming that every collision sticks with no barrier, on 15 sites a nm². It may react sooner. The adsorbate's atoms vibrate harmonically on a rigid slab, with imaginary modes and those under 50 cm⁻¹ raised to that, which understates the entropy of what is loosely bound.", "°C": [200, 300, 400], "rev-vdW-DF2_zero_point_change_on_adsorbing_eV": -0.02, "free_energy_of_adsorption_at_10_Pa_eV": {"rev-vdW-DF2": [-0.61, -0.35, -0.1], "r²SCAN+rVV10": [-0.89, -0.63, -0.38], "optB88-vdW": [-0.47, -0.21, 0.04], "RPBE": [0.17, 0.42, 0.68]}, "log10_rate_constant_per_s": {"rev-vdW-DF2": [-2.5, 0.9, 3.2], "r²SCAN+rVV10": [-5.4, -1.6, 1.1], "optB88-vdW": [-1.0, 2.1, 4.2], "RPBE": [5.8, 7.7, 9.0], "range": [11.2, 9.3, 7.9], "range_without_RPBE": [4.4, 3.7, 3.1]}}, "in_rev-vdW-DF2": {"bonded": "Si to 2 Ni; H to 1 Ni (×2); Cl to 1 Ni", "bonds_to_the_slab_Å": {"Si1–Ni(s)": [2.2, 2.3], "H3–Ni(s)": [1.58], "H4–Ni(s)": [1.55], "Cl5–Ni(s)": [2.4]}, "own_bonds_Å": {"Si1–H2": 1.49, "Si1–H3": 1.74, "Si1–H4": 1.76, "Si1–Cl5": 2.19}, "bader_charge_e": -0.08, "bader_charges_e": {"Si1": 2.0, "H2": -0.63, "H3": -0.4, "H4": -0.36, "Cl5": -0.68}, "work_function_eV": {"clean": 4.95, "with_it": 4.86}, "d_band_centre_of_the_bonded_atoms_when_clean_eV": -1.43, "largest_move_of_a_slab_atom_Å": 0.55, "wavenumbers_cm-1": "78 108 166 209 313 379 425 433 616 719 923 959 1585 1702 2175", "poses_and_their_eV_above_it_on_the_structures_mesh": [["Si to 2 Ni; H to 1 Ni (×2); Cl to 1 Ni", 0.0], ["Si to 2 Ni; H to 1 Ni (×2)", 0.06], ["Si to 2 Ni; H to 1 Ni (×2)", 0.09], ["Si to 2 Ni and 1 Si; H to 1 Ni (×2); Cl to 1 Ni", 0.22]], "structure_Å": "Si1 0.00 0.00 1.70; H2 0.50 -0.21 3.09; H3 1.21 1.18 1.28; H4 -0.82 -1.55 1.56; Cl5 -1.79 1.19 2.14; Ni(s) 1.25 0.53 -0.15; Ni(s) -0.44 -1.40 0.06; Ni(s) -2.98 1.16 0.06"}, "run_times": ["a search for a fragment's poses with the learned potential PET-MAD (77 atoms): 383 s on 16 vCPUs (AMD EPYC).", "relaxations with a learned potential, and not DFT (77 atoms): 14 s on one shared H100.", "rev-vdW-DF2 relaxation of a slab, 6 runs (72 to 77 atoms): 23 to 81 s each on 16 vCPUs (AMD EPYC).", "rev-vdW-DF2 single point on a slab, with a search for lower electronic states, 4 runs (72 to 77 atoms): 21 to 301 s each on 16 vCPUs (AMD EPYC).", "r²SCAN+rVV10 single point on a slab, with a search for lower electronic states, 2 runs (72 to 77 atoms): 89 to 103 s each on 16 vCPUs (AMD EPYC).", "optB88-vdW single point on a slab, with a search for lower electronic states, 2 runs (72 to 77 atoms): 32 to 34 s each on 16 vCPUs (AMD EPYC).", "RPBE single point on a slab, with a search for lower electronic states, 2 runs (72 to 77 atoms): 26 to 29 s each on 16 vCPUs (AMD EPYC).", "rev-vdW-DF2 force constants of an adsorbate by finite differences in the DFT code (77 atoms): 450 s on 16 vCPUs (Intel Xeon)."]}